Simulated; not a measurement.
{"formula": "ZnGeO3", "space_group": "Pnma", "property": "band gap under pressure", "method": {"name": "r²SCAN, from cells of slightly less and more volume with the shape and atoms relaxed, at 0 K", "program": "dft", "known_error": "In our tests of r²SCAN on nine mostly stiff crystals without moments, the gap's dE/d ln V was on average 1.0 eV from the measured one and its dE/dP 7 meV per GPa, though a soft crystal's error per GPa can be many times that."}, "notes": ["The remaining notes are on the crystal's structure and ground state.", "The gap in r²SCAN is typically 20 to 30% too narrow, by our tests."], "values": {"gap_slope_with_pressure_meV_per_GPa": 48.2, "gap_slope_with_log_volume_eV": -11.2, "least_direct_gap_slope_with_log_volume_eV": -11.2, "hydrostatic_bulk_modulus_GPa": 232}, "structure": {"cell": {"a": 5.073, "b": 7.314, "c": 4.992}, "sites": [["Zn", "4c", 0.0393, 0.25, 0.4951], ["Ge", "4a", 0, 0, 0], ["O", "4c", 0.4419, 0.25, 0.6142], ["O", "8d", 0.191, 0.5608, 0.6849]], "relaxed_in": "r²SCAN", "starting_structure": "a calculated one from the Materials Cloud three-dimensional crystals database, as copied in the data set Massive Atomic Diversity"}, "ground_state": {"method": "r²SCAN", "program": "dft", "energy_above_hull_meV_per_atom": 100, "band_gap_eV": 2.76, "magnetic_order": "none"}, "notes_on_the_results": {"notes": ["With 2% less and more volume (steps of 0.02 in ln V), and the shape and atoms relaxed, the pressure changes by +4.85 and −4.42 GPa, which is a bulk modulus of 232 GPa. Each 1% of volume changes a by 0.27%, b by 0.39% and c by 0.34%.", "The r²SCAN gap changes by +226 meV when squeezed and by −220 meV when stretched, so dE/d ln V is −11.17 eV and dE/dP is 48.2 meV per GPa.", "The gap stays direct, so the least direct gap has nearly the same slope.", "The remaining notes are on the crystal's structure and ground state.", "Another structure of this formula, one from the Materials Project in space group R-3, lies 84 meV per atom below the crystal."]}, "run_times": {"this_property": ["r²SCAN relaxation in a fixed cell, 6 runs (20 atoms, 216 k-points): from 11 s (2 steps) to 17 s (4 steps) on 16 vCPUs (AMD EPYC), summing to 81 s.", "r²SCAN single point with band energies, 3 runs (20 atoms, bands at 42 k-points): from 16 s (72 k-points) to 17 s (75 k-points) on 4 vCPUs (AMD EPYC), summing to 50 s.", "Together these used 25 vCPU-minutes."]}}